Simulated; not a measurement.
{"formula": "AgTaO3", "space_group": "Cmcm", "property": "Seebeck coefficient against doping and temperature", "of": {"carriers": "holes"}, "method": {"name": "Boltzmann equation at a constant relaxation time, on HSE06's bands with spin–orbit coupling, as our own script fitted them to its levels and r²SCAN's", "program": "The DFT code and BoltzTraP2 26.3.1", "known_error": "In our only tests with gaps over 1 eV in r²SCAN, on three oxides and TiCoSb, whose gaps reach 2.2 eV, it fell short of all 14 measured coefficients, typically by a third."}, "notes": ["BoltzTraP2 interpolated the bands from 381 k-points that symmetry leaves distinct, and misses further points near the edges by about 2 meV.", "Each mass is that of one parabolic band with as many holes and the same conductivity or Seebeck coefficient.", "The values without an axis are for grains of all orientations side by side.", "While one sign of carrier conducts, the coefficient depends on how the relaxation time changes with energy, and not on its length. The second set of values has scattering in proportion to the density of states, which in doped crystals missed measurements by more, nearly always falling short, and sometimes had the wrong sign.", "Doping only moves the Fermi level in the static crystal's bands, which is crude at 10²¹ per cm³. Phonon drag and polarons are left out, and whether the crystal can be so doped or so heated isn't calculated.", "The remaining notes are on the crystal's structure and ground state.", "r²SCAN puts Cu's and Ag's filled d levels too high, so such a compound's gap is typically 0.8 to 1.5 eV too narrow, and can close."], "caution": "Some of these results are doubtful; see the notes after them.", "values": {"net_doping_per_cm3": [1e+18, 1e+19, 1e+20, 1e+21], "seebeck_coefficient_microvolt_per_K": {"300 K": [672, 476, 302, 178], "600 K": [839, 640, 444, 255], "900 K": [886, 688, 490, 293]}, "seebeck_coefficient_with_scattering_by_density_of_states_microvolt_per_K": {"300 K": [495, 299, 121, 11], "600 K": [678, 480, 284, 110], "900 K": [768, 570, 373, 184]}, "seebeck_coefficient_by_axis_microvolt_per_K": {"a": {"300 K": [662, 466, 289, 161], "600 K": [826, 628, 431, 244], "900 K": [883, 685, 487, 292]}, "b": {"300 K": [661, 465, 290, 163], "600 K": [825, 627, 430, 243], "900 K": [877, 679, 481, 285]}, "c": {"300 K": [687, 492, 320, 198], "600 K": [853, 655, 458, 268], "900 K": [892, 694, 496, 298]}}, "conductivity_over_relaxation_time_1e18_per_ohm_m_s": {"300 K": [0.012, 0.12, 1.1, 8.3], "600 K": [0.006, 0.06, 0.59, 5.4], "900 K": [0.0042, 0.042, 0.41, 4.0]}, "conductivity_over_relaxation_time_by_axis_1e18_per_ohm_m_s": {"a": {"300 K": [0.0091, 0.09, 0.83, 5.9], "600 K": [0.0041, 0.041, 0.4, 3.6], "900 K": [0.0027, 0.027, 0.27, 2.6]}, "b": {"300 K": [0.012, 0.12, 1.1, 7.8], "600 K": [0.0054, 0.054, 0.53, 4.8], "900 K": [0.0035, 0.035, 0.35, 3.3]}, "c": {"300 K": [0.015, 0.15, 1.4, 11], "600 K": [0.0085, 0.085, 0.84, 7.9], "900 K": [0.0062, 0.062, 0.62, 6.0]}}, "fermi_level_below_the_valence_band_top_eV": {"300 K": [-0.12, -0.06, 0.01, 0.08], "600 K": [-0.35, -0.23, -0.11, 0.01], "900 K": [-0.61, -0.43, -0.25, -0.07]}, "conductivity_mass_in_electron_masses": {"300 K": [2.3, 2.4, 2.6, 3.4], "600 K": [4.7, 4.7, 4.8, 5.2], "900 K": [6.8, 6.8, 6.8, 7.1]}, "seebeck_mass_in_electron_masses": {"300 K": [4.0, 4.1, 4.8, 7.9], "600 K": [7.2, 7.3, 7.3, 7.6], "900 K": [7.0, 7.0, 7.0, 6.9]}, "highest_power_factor_over_relaxation_time_1e10_W_per_m_K2_s": {"300 K": 26, "600 K": 35, "900 K": 34}, "doping_at_that_power_factor_per_cm3": {"300 K": 1e+21, "600 K": 1e+21, "900 K": 1e+21}, "seebeck_coefficient_at_that_power_factor_microvolt_per_K": {"300 K": 178, "600 K": 255, "900 K": 293}, "gap_of_these_bands_eV": 3.2}, "structure": {"cell": {"a": 7.813, "b": 7.874, "c": 7.878}, "sites": [["Ag", "4c", 0, 0.0039, 0.25], ["Ag", "4c", 0, 0.5056, 0.25], ["Ta", "8d", 0.25, 0.25, 0], ["O", "8e", 0.2136, 0, 0], ["O", "8f", 0, 0.2845, 0.0337], ["O", "8g", 0.216, 0.7445, 0.25]], "relaxed_in": "r²SCAN", "starting_structure": "a calculated one from the Open Quantum Materials Database"}, "ground_state": {"method": "r²SCAN", "program": "dft", "energy_above_hull_meV_per_atom": 0, "magnetic_order": "none"}, "notes_on_the_results": {"notes": ["The bands are r²SCAN's, corrected by a fit to HSE06's own levels at 38 k-points. Near the edges the fit misses a point that is left out of it by about 6 meV, on average.", "The bands have a gap of 3.20 eV, against a gap of 2.08 eV in r²SCAN with spin–orbit coupling.", "Within 0.3 eV of their top, the valence bands have maxima at the zone-boundary point k = (0, 1, 0) (one valley), at the zone-boundary point k = (0, 1, 0) (one valley, 0.04 eV lower), at the zone-boundary point k = (0, 1, 0) (one valley, 0.08 eV lower), at the zone-boundary point k = (0.5, 0.5, 0.5) (2 valleys, shared by 2 bands, 0.11 eV lower) and further off at other points. Here k is in the reciprocal axes of the conventional cell. Valleys with a barrier of under 15 meV between them count as one.", "The highest power factor is sought among the dopings of 10¹⁷ to 10²¹ per cm³ that give the coefficient the carriers' own sign, and leave the Fermi level within 0.5 eV of the gap. At 300, 600 and 900 K it is still rising at one of those limits."]}, "run_times": {"this_property": ["r²SCAN+SOC single point with band energies, 10 runs (20 atoms, 32 k-points): from 11 s (bands at 4 k-points) to 38 s (bands at 62 k-points) on 16 vCPUs (AMD EPYC), summing to 4.8 min.", "Gaussian-process model of a hybrid's correction to the bands, 3 runs: 3 to 4 s each on 4 vCPUs (AMD EPYC), summing to 11 s.", "HSE06+SOC single point with band energies, 5 runs (20 atoms, 3×3×3 k-mesh, bands at 6 k-points, light settings): 71 s to 1.8 min each on 32 vCPUs, summing to 7.0 min.", "BoltzTraP2, band interpolation and Boltzmann transport (20 atoms, 18 bands, 381 irreducible k-points): 7 s on 4 vCPUs (AMD EPYC).", "BoltzTraP2, band interpolation and search for valleys (20 atoms, 18 bands, 381 irreducible k-points): 4 s on 4 vCPUs (AMD EPYC).", "Together these used 5.0 vCPU-hours."]}}